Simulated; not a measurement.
{"formula": "PbO2", "space_group": "Pbcn", "property": "point defect", "of": {"defect": "interstitial O"}, "method": {"name": "HSE06 supercell at one k-point, with the atoms held where r²SCAN left them after a search in PBEsol, and corrected for its size", "program": "VASP 6.6.1, with our DFT code for the band gap and the permittivities, and pydefect 0.10.1 for the correction", "known_error": "This sort of defect wasn't checked systematically, but donors' levels deeper than 0.1 eV were 0.3 eV from measured ones on average, and anion vacancies' 0.5 eV; those tests had no host whose gap r²SCAN closes."}, "notes": ["Charges from +4 to −2 were calculated, in a supercell of 48 atoms whose images lie 9.5 Å apart. There, at one mean-value k-point, away from Γ, VASP relaxed 27 defect structures with PBEsol, and then, with r²SCAN, the best at each charge that the defect held. A relaxation stops, often at its first step in the second functional, once it is predicted to gain under 4 meV more in the first or 8 meV in the second, and that gain is counted. One that runs out of steps may have up to 50 meV left. The size correction (after Kumagai and Oba) uses a static permittivity of 18 to 23 by axis, from our DFT code's perturbation theory with r²SCAN. That functional gives this crystal next to no gap, so the permittivity is a rough one, from a coarse k-mesh that avoids the points of high symmetry, and with the response to a field in HSE06.", "VASP then ran HSE06 on one of the defect's structures and on the perfect cell, with the atoms held. Those are the states that were stable in r²SCAN or might become so, and the hybrid hasn't tested any other charge. The valence-band top is the perfect cell's highest level, moved by r²SCAN's step from its k-point to the true top, and the gap of 0.2 eV is HSE06's by our DFT code.", "Each charge's spin was chosen at a k-point that splits degenerate levels, and in PBEsol unless another came close there, so a higher one may be the true one. Only the nearest neighbours are listed, so longer bonds may be left out.", "The values leave out spin–orbit coupling."], "caution": "Some of these results are doubtful; see the notes after them.", "values": {"host_band_gap_eV": 0.2, "stable_charges": null, "transition_levels": [{"charges": "+1/0", "above_valence_band_eV": null, "below_conduction_band_eV": null}]}, "structure": {"cell": {"a": 5.044, "b": 5.949, "c": 5.479}, "sites": [["Pb", "4c", 0, 0.179, 0.25], ["O", "8d", 0.2325, 0.0958, 0.5722]], "relaxed_in": "r²SCAN", "starting_structure": "a measured one from the Crystallography Open Database"}, "ground_state": {"method": "r²SCAN", "program": "our DFT code", "energy_above_hull_meV_per_atom": 0, "magnetic_order": "none"}, "notes_on_the_results": {"notes": ["As the Fermi level rises through the gap, the defect's charge seems to go from +1 to 0. (+1/0) isn't settled: at a charge of +1, a further electron may well be held like the one before it, but this method can't show by how much. It isn't known whether the defect can turn negative.", "Counting from the valence-band top, the study from r²SCAN's energies, in the same gap, has (+1/0) not settled. Not all of that study's levels are settled.", "At a charge of +3, with one unpaired electron and 82% of the atoms' spin on three O, it has 2 O at 1.38 Å.", "At a charge of +3, HSE06 leaves a force of 1.9 eV/Å, net of any in the perfect cell, on an atom of a localised state that misses being stable by 0.09 eV, so that state might gain up to some tenths of an eV by relaxing.", "In r²SCAN the crystal's bands meet or nearly do, so its step to the valence-band top is rough.", "Another form of this crystal is 2 meV per atom lower, so this one may be unstable to a distortion that this supercell can't hold.", "The remaining notes are on the crystal's structure and ground state.", "The ground state's bands, in r²SCAN, touch or overlap only slightly, and that functional can close a real gap."]}, "run_times": {"this_property": ["Our DFT code, r²SCAN single point (12 atoms, 54 k-points): 4 s on 4 vCPUs (AMD EPYC 9R45).", "Our DFT code, HSE06 single point with band energies, 3 runs (12 atoms, 108 k-points, bands at 4 k-points): 75 to 94 s each on 16 vCPUs (AMD EPYC), summing to 4.3 min.", "Our DFT code, r²SCAN single point with band energies (12 atoms, 108 k-points, bands at 4 k-points): 5 s on 4 vCPUs (AMD EPYC 9R45).", "Our DFT code, r²SCAN DFPT permittivity and Born charges with their ground state, stopped by an error (12 atoms, 54 k-points): 2.1 min on 16 vCPUs (AMD EPYC).", "Our DFT code, HSE06 DFPT permittivity and Born charges with their ground state (12 atoms, 54 k-points): 6.7 min on 16 vCPUs (Intel Xeon 6975P-C).", "Our DFT code, r²SCAN DFPT Γ-point phonons with their ground state (12 atoms, 54 k-points): 12 min on 16 vCPUs (Intel Xeon).", "pydefect, finite-size charge corrections, 28 runs: 1 to 3 s each on 4 vCPUs (AMD EPYC), summing to 61 s.", "Its runs, timed or not, include those on the perfect crystal, and the semilocal search for the defect's structures."]}}